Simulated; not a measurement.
{"formula": "CaMg14Al", "space_group": "Amm2", "property": "orbital make-up of the electronic states", "method": {"name": "r²SCAN, with Löwdin's projections of the states", "program": "our DFT code", "known_error": "In our tests on 61 crystals, our DFT code and VASP agreed within 0.05 eV on a centre and 1 point on a share nine times in ten, but another choice of orbitals often changes a share by 10 to 60% of itself, and typically moves a centre by 0.1 eV, or by 0.3 for an early metal's d and 0.7 for a metal's p."}, "notes": ["Our DFT code projects the states on free atoms' orbitals, made orthogonal by Löwdin's method, and our own script averages over energy, so counts and shares are approximate.", "A shell's centre is the mean energy of the middle 80% of its filled states, over all its element's atoms, and its marks are the means around their 10% and 90% points. Its count includes its share of the bonds, so a formally empty shell has one too.", "Energies are from the Fermi level, and states are counted down to −17 eV. A shell may have gaps between its marks, so its centre is a mean and needn't be a level. Weight in a distant band can pull a mark far out, and the centre too.", "Densities of states are of both spins, and are converged to about 5%, except beside narrow peaks and in dips. Those at the Fermi level are averaged over about 0.1 eV, so beside a steep edge they take in its tail.", "The empty d shell of Ca is projected on for the shares, and not for the counts.", "The d shell of Ca is wide enough to take in part of the neighbours' states, so its weight at the Fermi level can be too high."], "caution": "Some of these results are doubtful; see the notes after them.", "values": {"filled_shells": {"Al 3p": {"electrons_per_atom": 3.6, "centre_eV": -2.2, "lower_mark_eV": -4.6, "upper_mark_eV": -0.5}}, "states_at_the_fermi_level_per_eV_per_atom": 0.44, "mean_states_per_eV_per_atom_in_ranges_from_the_fermi_level": {"−1.5 to 0 eV": 0.41, "−0.3 to 0 eV": 0.42, "0 to 0.3 eV": 0.43, "0 to 1.5 eV": 0.45}, "shares_at_the_fermi_level_percent": {"Ca 3d": 13, "Al 3p": 7, "the rest": 79}, "states_at_the_fermi_level_per_eV_per_atom_of_its_element": {"Ca 3d": 0.94, "Al 3p": 0.53}}, "structure": {"cell": {"a": 10.329, "b": 6.374, "c": 11.23}, "sites": [["Ca", "2a", 0, 0, 0], ["Mg", "2b", 0.5, 0, 0.005], ["Mg", "2b", 0.5, 0, 0.5027], ["Mg", "4c", 0.2376, 0, 0.3423], ["Mg", "4c", 0.2588, 0, 0.8367], ["Mg", "4d", 0, 0.2427, 0.7493], ["Mg", "4e", 0.5, 0.2457, 0.2548], ["Mg", "8f", 0.2536, 0.247, 0.59], ["Al", "2a", 0, 0, 0.5132]], "relaxed_in": "r²SCAN", "starting_structure": "a calculated one from the Alexandria database"}, "ground_state": {"method": "r²SCAN", "program": "our DFT code", "energy_above_hull_meV_per_atom": 55, "magnetic_order": "none"}, "notes_on_the_results": {"notes": ["Within 1.5 eV of the Fermi level the density of states, per eV and atom and averaged over about 0.1 eV, is highest (0.47) at +0.75 eV. Within 1.5 eV of the Fermi level it is lowest (0.35) at −0.50 eV.", "The rest of the states lies in shells that aren't named, such as most elements' outer s, or in no orbital, as between the atoms. At the Fermi level it is so large that the named shells are a poor description. Most metals' empty p shells aren't projected on, so their neighbours' counts and shares take in part of that weight.", "The remaining notes are on the crystal's structure and ground state.", "Learned potentials relaxed some other structures of this formula and put them higher, and DFT didn't calculate them, so one may still be lower."]}, "run_times": {"this_property": ["Our DFT code, r²SCAN single point with density of states, 2 runs (16 atoms, 196 k-points, 1,008-point k-mesh for the density of states): 71 to 72 s each on 16 vCPUs (AMD EPYC).", "Of these, the runs added for the analysis of the shells (methods run: r²SCAN) used 19 vCPU-minutes.", "Of these, the runs added for the analysis of the Fermi level (methods run: r²SCAN) used 19 vCPU-minutes.", "A calculation may also rest on runs that weren't added for it."]}}